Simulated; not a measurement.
{"formula": "Pd8GeBi2", "space_group": "Immm", "property": "plasma frequency and Fermi velocity", "method": {"name": "r²SCAN", "program": "The DFT code and BoltzTraP2 26.3.1", "known_error": "In our tests on 28 metals, its plasma frequencies missed the measured ones by 13% in the median and were mostly too high, most of all in the magnets Fe and FeSn, at 1.7 and 2.6 times the measured."}, "notes": ["BoltzTraP2 interpolated the bands from 1268 irreducible k-points. The sums over the Fermi surface are at 300 K, without spin–orbit coupling. The plasma frequency is Drude's, unscreened. All electrons are taken to have one mean free path λ, which isn't calculated. Correlations that make electrons heavier are left out."], "values": {"plasma_frequency_eV": 4.46, "rms_fermi_velocity_1e5_m_per_s": 5.68, "resistivity_times_mean_free_path_1e-16_ohm_m2": 14.7, "lowest_plasma_frequency_eV": 3.52, "highest_plasma_frequency_eV": 5.37, "resistivity_times_mean_free_path_along_best_axis_1e-16_ohm_m2": 10.4, "resistivity_times_mean_free_path_along_worst_axis_1e-16_ohm_m2": 23.3}, "structure": {"cell": {"a": 4.564, "b": 5.993, "c": 13.796}, "sites": [["Pd", "4g", 0, 0.2338, 0], ["Pd", "4i", 0, 0, 0.1856], ["Pd", "8l", 0, 0.2435, 0.3663], ["Ge", "2b", 0, 0.5, 0.5], ["Bi", "4j", 0.5, 0, 0.3229]], "relaxed_in": "r²SCAN", "starting_structure": "a calculated one from the Alexandria database"}, "ground_state": {"method": "r²SCAN", "program": "dft", "energy_above_hull_meV_per_atom": 50, "magnetic_order": "none"}, "notes_on_the_results": {"notes": ["The plasma frequency is 5.37 eV along a, 4.28 along b and 3.52 along c, with a root mean square of 4.46. On their own k-mesh, these sums have 0.40 states per eV and atom at the Fermi level.", "The resistivity times λ is 10.4 × 10⁻¹⁶ Ω m² along a, 15.3 along b and 23.3 along c, with a harmonic mean of 14.7."]}, "run_times": {"this_property": ["r²SCAN single point with band energies, 8 runs (11 atoms, 240 k-points): from 9 s (bands at 77 k-points) to 34 s (bands at 320 k-points) on 16 vCPUs, summing to 3.0 min.", "BoltzTraP2, band interpolation and Boltzmann transport, 4 runs (11 atoms): from 4 s (5 bands, 77 irreducible k-points) to 15 s (6 bands, 1,268 irreducible k-points) on 4 vCPUs (Intel Xeon), summing to 32 s.", "Together these used 50 vCPU-minutes."]}}